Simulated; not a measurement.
{"formula": "In3BrCl5", "space_group": "Cmmm", "property": "electric field gradients and quadrupole couplings", "method": {"name": "r²SCAN+rVV10", "program": "dft", "known_error": "In our tests on 74 crystals, 83 quadrupole couplings of various elements lay typically 10% from the measured ones, and within 25% four times in five, though small ones can be far off."}, "notes": ["The gradients are for atoms at rest. Vzz is the tensor's principal value of largest size. A coupling is the size of eQVzz/h, for the isotope's tabulated quadrupole moment Q (Stone, IAEA, INDC(NDS)-0833, 2021). A site's number counts its element's sites in the structure's order.", "Spin–orbit coupling is left out, which can move the gradients at and beside In. In our tests it moved some heavy elements' by next to nothing, and Bi's in Bi₂Se₃ by over half.", "The remaining notes are on the crystal's structure and ground state.", "The gap of a halide in r²SCAN+rVV10 is typically 25 to 35% too narrow, by our tests."], "structure": {"cell": {"a": 9.515, "b": 29.972, "c": 3.901}, "sites": [["In", "2a", 0, 0, 0], ["In", "2c", 0.5, 0, 0.5], ["In", "4i", 0, 0.3355, 0], ["In", "4j", 0, 0.1757, 0.5], ["Br", "4i", 0, 0.1116, 0], ["Cl", "4h", 0.2426, 0, 0.5], ["Cl", "4i", 0, 0.2331, 0], ["Cl", "4i", 0, 0.4426, 0], ["Cl", "8q", 0.2422, 0.3214, 0.5]], "relaxed_in": "r²SCAN+rVV10", "starting_structure": "a calculated one from the Alexandria database"}, "values": {"sites": {"In1": {"Vzz_1e21_V_per_m2": -3.74, "asymmetry": 0.77, "isotope": "115In", "quadrupole_coupling_size_MHz": 69.7, "highest_NQR_line_MHz": 11.0}, "In2": {"Vzz_1e21_V_per_m2": -10.1, "asymmetry": 0.58, "isotope": "115In", "quadrupole_coupling_size_MHz": 189, "highest_NQR_line_MHz": 30.6}, "In3": {"Vzz_1e21_V_per_m2": -2.84, "asymmetry": 0.35, "isotope": "115In", "quadrupole_coupling_size_MHz": 52.9, "highest_NQR_line_MHz": 8.73}, "In4": {"Vzz_1e21_V_per_m2": -10.1, "asymmetry": 0.31, "isotope": "115In", "quadrupole_coupling_size_MHz": 188, "highest_NQR_line_MHz": 31.1}, "Br": {"Vzz_1e21_V_per_m2": -28.6, "asymmetry": 0.03, "isotope": "79Br", "quadrupole_coupling_size_MHz": 213, "highest_NQR_line_MHz": 107}, "Cl1": {"Vzz_1e21_V_per_m2": 16.4, "asymmetry": 0.14, "Vzz_axis": "along a (towards a neighbouring In)", "isotope": "35Cl", "quadrupole_coupling_size_MHz": 32.5, "highest_NQR_line_MHz": 16.3}, "Cl2": {"Vzz_1e21_V_per_m2": -13.9, "asymmetry": 0.24, "Vzz_axis": "along a", "isotope": "35Cl", "quadrupole_coupling_size_MHz": 27.5, "highest_NQR_line_MHz": 13.9}, "Cl3": {"Vzz_1e21_V_per_m2": -12.9, "asymmetry": 0.47, "Vzz_axis": "along a", "isotope": "35Cl", "quadrupole_coupling_size_MHz": 25.5, "highest_NQR_line_MHz": 13.2}, "Cl4": {"Vzz_1e21_V_per_m2": 16.7, "asymmetry": 0.16, "Vzz_axis": "along a (towards a neighbouring In)", "isotope": "35Cl", "quadrupole_coupling_size_MHz": 33.0, "highest_NQR_line_MHz": 16.6}}}, "ground_state": {"method": "r²SCAN+rVV10", "program": "dft", "energy_above_hull_meV_per_atom": 77, "magnetic_order": "none"}, "notes_on_the_results": {"notes": ["By Löwdin's projections, Cl1's p orbital along the axis of Vzz holds 1.62 electrons, and the two across it 1.90 each on average; Cl2's p orbital along the axis of Vzz holds 1.95 electrons, and the two across it 1.72 each on average; Cl4's p orbital along the axis of Vzz holds 1.62 electrons, and the two across it 1.90 each on average. These counts move charge from anions to cations, so they compare only between sites with like neighbours, and to about 0.03 electron. In our tests such counts followed large changes of a gradient, but not always those of about 10%."]}, "run_times": {"this_property": ["r²SCAN+rVV10 single point with electric field gradients (18 atoms, 72 k-points): 22 s on 16 vCPUs (Intel Xeon).", "r²SCAN+rVV10 single point (18 atoms, 72 k-points): 16 s on 16 vCPUs (Intel Xeon).", "Together these used 10 vCPU-minutes."]}}